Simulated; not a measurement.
{"subject": "Diffusion of As along the (11-21)[1-100] symmetric tilt boundary of Ru (hcp)", "series": ["Solutes and the host's own atoms diffusing along the (11-21)[1-100] symmetric tilt boundary of Ru (hcp), in which the moving element changes", "Diffusion of As along grain boundaries of Ru (hcp), in which the boundary changes", "Diffusion of As along the (11-21)[1-100] symmetric tilt boundary of metals, in which the host changes"], "method": "Plane-wave PAW r²SCAN, at a cutoff of 450 eV, with no spin–orbit coupling, zero-point energy, tunnelling or entropy. The periodic cell has 160 sites and one defect, 9.4 Å from its images. Its size is fixed, as are the atoms at its second boundary, 12.9 Å away. The perfect crystal's cell has 96 sites, and meshes that are about as dense. A learned potential proposed the defect's forms and the hops between them, some of several atoms at once, within about 4.5 Å of the boundary. An optimiser of ours then relaxed on r²SCAN's forces the forms that might be lowest, and the forms and saddles of the lowest routes, aiming at 0.03 eV/Å, on 5 k-points and with a Gaussian smearing of 0.25 eV. Those runs had no spin. It passed by those of the host's hops that the potential, corrected by the case's DFT results, put about 0.3 eV or more under their route's top. Hops in which atoms pass from site to site in a ring round the cell were left out. Each relaxed hop was traced from end to end, in steps that move no atom by more than about 1 Å, so a short one may have no points but its ends and its top. No frequencies were calculated. Each energy is a single point on 29 k-points, with a search for lower electronic states, extrapolated from a smearing of 0.15 eV. There the program solves a few k-points and interpolates to the rest, and the search's trials take a coarser mesh. The other methods are such single points on r²SCAN's deciding structures, on 29 k-points, scaled to their own volume of Ru: PBEsol (360 eV, lengths × 0.9954) and RPBE (360 eV, lengths × 1.0116). Lengths, charges and moments are r²SCAN's. A route is a chain of hops that carries As on without end, at least partly along the named direction, and its migration barrier is its highest point over that defect's lowest form. A guest and its vacancy or extra atom travel together, within about half the cell's width, so routes on which they part are left out. Each activation energy counts from the lowest state in its own cell, so where the boundary binds the mover it can have a higher one than the crystal and still carry more. An activation energy adds the cost of forming that defect from the lowest state of As in the same cell, with the host's atoms taken from or given to the perfect crystal.", "known_errors": "In random cases without a gap, a second search, twice as hard and on another potential, changed the easiest direction's value by 0.03 eV on average (2% of the mean value), and by over 0.1 eV in 4 of 32, and the other direction's by 0.02 eV on average (1% of the mean value), and by over 0.1 eV in 3 of 32. In tests, mostly of metals' grain boundaries, a new search in a cell of about twice the area changed the easiest direction's value by 0.15 eV on average (8% of the mean value), and by over 0.1 eV in 7 of 12, and the other direction's by 0.13 eV on average (6% of the mean value), and by over 0.1 eV in 3 of 11. One ordered boundary or interface at 0 K isn't a real one, which is more disordered and has many routes.", "lab_check": "This sort missed its lab check, of activation energies in metals. Differences between guests in one metal were off by 0.41 eV, or 148% of their measured size. Differences between metals' self-diffusion were off by 0.50 eV, or 54% of their measured size. Most guests' measurements are of the triple product, which includes segregation, and were compared with the route's top over the guest in the perfect crystal. The median of three of our higher-energy boundaries stood for a polycrystal. Each was taken in its easiest direction, though a real polycrystal needs the harder ones too.", "clean_boundary": {"method": "r²SCAN", "crystal": "hcp", "disorientation_deg": 35.21, "energy_J_m2": 0.995, "excess_volume_A": 0.05, "work_of_separation_J_m2": 6.13, "roomiest_hole_radius_A": 1.89, "roomiest_hole_radius_in_the_bulk_A": 1.89, "repeat_in_coincidence_cells": 1, "found_by": "A search of 2,897 trials on interatomic potentials, ranked by the learned PET-MAD, varied the grains' slide, the boundary's number of atoms and its repeat, at the crystal's composition. r²SCAN relaxed the lowest candidates, and this is the lowest of those that ended soundly, or the simplest that ties with it."}, "in_the_perfect_crystal": [{"defect": "As on a site", "searched": {"PET-MAD": {"starts": 5, "forms": 1}, "r²SCAN": {"forms": 1}}, "forms": [{"form": "A", "As": {"neighbours_A": {"Ru": [2.66, 2.66, 2.66, 2.66, 2.66, 2.67, 2.73, 2.74, 2.74, 2.74, 2.74, 2.74]}, "next_atom_beyond_those_A": 3.78, "Voronoi_volume_A3": 13.9, "from_the_nearest_Ru_site_A": 0.0, "Bader_charge_e": -0.15}, "over_the_lowest_form_eV": {"r²SCAN": 0.0}}], "lowest_form_over_the_lowest_state_of_As_here_eV": {"r²SCAN": 0.0, "PBEsol": 0.0, "RPBE": 0.0}}, {"defect": "As in place of Ru, with one Ru vacancy", "searched": {"PET-MAD": {"starts": 40, "forms": 11, "paths": 30}, "r²SCAN": {"forms": 2, "paths": 3, "further_tops_looked_at": 1}}, "forms": [{"form": "A", "As": {"neighbours_A": {"Ru": [2.6, 2.6, 2.63, 2.63, 2.72, 2.73, 2.74, 2.75, 2.75, 2.81, 2.81]}, "next_atom_beyond_those_A": 3.7, "Voronoi_volume_A3": 15.2, "from_the_nearest_Ru_site_A": 0.13, "Bader_charge_e": -0.17}, "emptiest_Ru_site_before_it_was_emptied": {"neighbours_A": {"Ru": [2.64, 2.64, 2.64, 2.64, 2.64, 2.64, 2.7, 2.7, 2.7, 2.7, 2.7, 2.7]}, "next_atom_beyond_those_A": 3.78, "Voronoi_volume_A3": 13.5}, "nearest_atom_to_that_site_now_A": 2.51, "As_to_that_A": 2.51, "over_the_lowest_form_eV": {"r²SCAN": 0.0}}], "lowest_form_over_the_lowest_state_of_As_here_eV": {"r²SCAN": 2.22, "PBEsol": 2.45, "RPBE": 2.1}, "main_hops": [{"hop": 1, "between_forms": ["A", "A"], "atoms_that_move_A": [["As", 2.38]], "As_at_the_top": {"neighbours_A": {"Ru": [2.39, 2.39, 2.39, 2.39]}, "next_atom_beyond_those_A": 3.01, "Voronoi_volume_A3": 17.1, "Bader_charge_e": 0.04}, "top_over_its_two_ends_eV": {"r²SCAN": [0.39, 0.39]}, "top_over_the_lowest_form_eV": {"r²SCAN": 0.39}}, {"hop": 2, "between_forms": ["A", "A"], "atoms_that_move_A": [["Ru", 2.69]], "Ru_at_the_top": {"neighbours_A": {"As": [2.36], "Ru": [2.44, 2.54, 2.55, 2.76, 2.76, 2.96, 2.97]}, "next_atom_beyond_those_A": 3.39, "Voronoi_volume_A3": 17.0, "Bader_charge_e": 0.04}, "top_over_its_two_ends_eV": {"r²SCAN": [1.95, 1.95]}, "top_over_the_lowest_form_eV": {"r²SCAN": 1.95}}], "lowest_route_in_any_direction": {"hops_in_a_repeat": 5, "repeat_A": 2.7, "highest_hop": 2, "migration_barrier_eV": {"r²SCAN": 1.95, "PBEsol": 2.03, "RPBE": 1.8}}}, {"defect": "As as an interstitial, or on a site beside an interstitial Ru atom", "not_calculated": "The learned potential put this defect's forms, and any routes that it found, over 1 eV above another's."}], "at_the_boundary": [{"defect": "As on a site", "searched": {"PET-MAD": {"starts": 23, "forms": 7}, "r²SCAN": {"forms": 3}}, "forms": [{"form": "A", "As": {"height_A": 0.76, "neighbours_A": {"Ru": [2.48, 2.52, 2.53, 2.6, 2.64, 2.67, 2.68, 2.76, 2.79, 2.83, 3.05]}, "next_atom_beyond_those_A": 3.21, "Voronoi_volume_A3": 13.8, "from_the_nearest_Ru_site_A": 0.09, "Bader_charge_e": -0.11}, "over_the_lowest_form_eV": {"r²SCAN": 0.0}}, {"form": "B", "As": {"height_A": 1.42, "neighbours_A": {"Ru": [2.48, 2.51, 2.51, 2.61, 2.64, 2.68, 2.71, 2.73, 2.74, 2.83, 3.08]}, "next_atom_beyond_those_A": 3.23, "Voronoi_volume_A3": 13.8, "from_the_nearest_Ru_site_A": 0.09, "Bader_charge_e": -0.1}, "over_the_lowest_form_eV": {"r²SCAN": 0.03}}, {"form": "C", "As": {"height_A": 0.0, "neighbours_A": {"Ru": [2.5, 2.5, 2.59, 2.59, 2.63, 2.63, 2.74, 2.74, 2.82, 2.82, 2.98, 2.99]}, "next_atom_beyond_those_A": 3.62, "Voronoi_volume_A3": 13.8, "from_the_nearest_Ru_site_A": 0.01, "Bader_charge_e": -0.14}, "over_the_lowest_form_eV": {"r²SCAN": 0.08}}], "lowest_form_over_the_lowest_state_of_As_here_eV": {"r²SCAN": 0.0, "PBEsol": 0.0, "RPBE": 0.0}}, {"defect": "As in place of Ru, with one Ru vacancy", "searched": {"PET-MAD": {"starts": 267, "forms": 239, "paths": 746}, "r²SCAN": {"forms": 14, "paths": 10, "further_tops_looked_at": 12}}, "forms": [{"form": "A", "As": {"height_A": 0.59, "neighbours_A": {"Ru": [2.46, 2.48, 2.51, 2.52, 2.6, 2.72, 2.76, 2.8, 2.82, 2.93]}, "next_atom_beyond_those_A": 3.15, "Voronoi_volume_A3": 14.4, "from_the_nearest_Ru_site_A": 0.27, "Bader_charge_e": -0.13}, "emptiest_Ru_site_before_it_was_emptied": {"height_A": 0.72, "neighbours_A": {"Ru": [2.52, 2.57, 2.61, 2.64, 2.65, 2.65, 2.66, 2.67, 2.7, 2.72, 2.99, 3.11]}, "next_atom_beyond_those_A": 3.41, "Voronoi_volume_A3": 13.7}, "nearest_atom_to_that_site_now_A": 2.33, "As_to_that_A": 2.72, "over_the_lowest_form_eV": {"r²SCAN": 0.0}}, {"form": "B", "As": {"height_A": 0.12, "neighbours_A": {"Ru": [2.47, 2.5, 2.53, 2.54, 2.61, 2.66, 2.69, 2.75, 2.84, 2.93, 3.18]}, "next_atom_beyond_those_A": 3.57, "Voronoi_volume_A3": 14.3, "from_the_nearest_Ru_site_A": 0.17, "Bader_charge_e": -0.15}, "emptiest_Ru_site_before_it_was_emptied": {"height_A": 1.34, "neighbours_A": {"Ru": [2.57, 2.58, 2.58, 2.63, 2.67, 2.67, 2.68, 2.69, 2.69, 2.7, 2.85, 3.11]}, "next_atom_beyond_those_A": 3.41, "Voronoi_volume_A3": 13.7}, "nearest_atom_to_that_site_now_A": 2.38, "As_to_that_A": 2.69, "over_the_lowest_form_eV": {"r²SCAN": 0.04}}, {"form": "C", "As": {"height_A": 1.23, "neighbours_A": {"Ru": [2.51, 2.54, 2.55, 2.64, 2.66, 2.75, 2.76, 2.94, 2.95, 3.06, 3.06]}, "next_atom_beyond_those_A": 3.43, "Voronoi_volume_A3": 16.0, "from_the_nearest_Ru_site_A": 0.34, "Bader_charge_e": -0.12}, "emptiest_Ru_site_before_it_was_emptied": {"height_A": 0.72, "neighbours_A": {"Ru": [2.52, 2.57, 2.61, 2.64, 2.65, 2.65, 2.66, 2.67, 2.7, 2.72, 2.99, 3.11]}, "next_atom_beyond_those_A": 3.41, "Voronoi_volume_A3": 13.7}, "nearest_atom_to_that_site_now_A": 2.23, "As_to_that_A": 2.23, "over_the_lowest_form_eV": {"r²SCAN": 0.08}}, {"form": "D", "As": {"height_A": 1.35, "neighbours_A": {"Ru": [2.47, 2.49, 2.49, 2.59, 2.66, 2.68, 2.69, 2.73, 2.87, 2.93]}, "next_atom_beyond_those_A": 3.21, "Voronoi_volume_A3": 14.3, "from_the_nearest_Ru_site_A": 0.13, "Bader_charge_e": -0.12}, "emptiest_Ru_site_before_it_was_emptied": {"height_A": 0.0, "neighbours_A": {"Ru": [2.58, 2.58, 2.61, 2.61, 2.65, 2.65, 2.71, 2.71, 2.78, 2.78, 2.85, 2.85]}, "next_atom_beyond_those_A": 3.63, "Voronoi_volume_A3": 13.7}, "nearest_atom_to_that_site_now_A": 2.38, "As_to_that_A": 2.75, "over_the_lowest_form_eV": {"r²SCAN": 0.19}}, {"form": "E", "As": {"height_A": 1.25, "neighbours_A": {"Ru": [2.46, 2.5, 2.51, 2.69, 2.72, 2.77, 2.77, 2.78, 2.79, 2.91, 3.02]}, "next_atom_beyond_those_A": 3.4, "Voronoi_volume_A3": 15.2, "from_the_nearest_Ru_site_A": 0.1, "Bader_charge_e": -0.1}, "emptiest_Ru_site_before_it_was_emptied": {"height_A": 1.34, "neighbours_A": {"Ru": [2.57, 2.58, 2.58, 2.63, 2.67, 2.67, 2.68, 2.69, 2.69, 2.7, 2.85, 3.11]}, "next_atom_beyond_those_A": 3.41, "Voronoi_volume_A3": 13.7}, "nearest_atom_to_that_site_now_A": 2.45, "As_to_that_A": 2.61, "over_the_lowest_form_eV": {"r²SCAN": 0.46}}, {"form": "F", "As": {"height_A": 1.38, "neighbours_A": {"Ru": [2.5, 2.5, 2.53, 2.59, 2.64, 2.66, 2.69, 2.77, 2.77, 2.79, 2.99]}, "next_atom_beyond_those_A": 3.28, "Voronoi_volume_A3": 13.8, "from_the_nearest_Ru_site_A": 0.13, "Bader_charge_e": -0.14}, "emptiest_Ru_site_before_it_was_emptied": {"height_A": 0.72, "neighbours_A": {"Ru": [2.52, 2.57, 2.61, 2.64, 2.65, 2.65, 2.66, 2.67, 2.7, 2.72, 2.99, 3.11]}, "next_atom_beyond_those_A": 3.41, "Voronoi_volume_A3": 13.7}, "nearest_atom_to_that_site_now_A": 2.45, "As_to_that_A": 3.34, "over_the_lowest_form_eV": {"r²SCAN": 0.51}}], "lowest_form_over_the_lowest_state_of_As_here_eV": {"r²SCAN": 1.49, "PBEsol": 1.71, "RPBE": 1.43}, "main_hops": [{"hop": 1, "between_forms": ["D", "B"], "atoms_that_move_A": [["As", 2.59]], "As_at_the_top": {"height_A": 0.67, "neighbours_A": {"Ru": [2.32, 2.32, 2.4, 2.41, 2.46]}, "next_atom_beyond_those_A": 3.1, "Voronoi_volume_A3": 16.3, "Bader_charge_e": -0.02}, "top_over_its_two_ends_eV": {"r²SCAN": [0.92, 1.07]}, "top_over_the_lowest_form_eV": {"r²SCAN": 1.11}}, {"hop": 2, "between_forms": ["D", "E"], "atoms_that_move_A": [["Ru", 2.46]], "Ru_at_the_top": {"height_A": 0.69, "neighbours_A": {"Ru": [2.51, 2.53, 2.63, 2.79, 2.89, 2.92, 3.08, 3.14], "As": [2.57]}, "next_atom_beyond_those_A": 3.15, "Voronoi_volume_A3": 17.4, "Bader_charge_e": 0.08}, "top_over_its_two_ends_eV": {"r²SCAN": [1.38, 1.12]}, "top_over_the_lowest_form_eV": {"r²SCAN": 1.58}}, {"hop": 3, "between_forms": ["one that isn't listed", "one that isn't listed"], "atoms_that_move_A": [["Ru", 2.48]], "Ru_at_the_top": {"height_A": 0.67, "neighbours_A": {"Ru": [2.48, 2.52, 2.53, 2.86, 2.87, 2.9, 3.09, 3.12], "As": [2.69]}, "next_atom_beyond_those_A": 3.17, "Voronoi_volume_A3": 17.4, "Bader_charge_e": 0.09}, "top_over_the_lowest_form_eV": {"r²SCAN": 1.59}}, {"hop": 4, "between_forms": ["D", "F"], "atoms_that_move_A": [["Ru", 2.47]], "Ru_at_the_top": {"height_A": 0.34, "neighbours_A": {"Ru": [2.39, 2.46, 2.52, 2.57, 2.94, 2.94], "As": [2.83]}, "next_atom_beyond_those_A": 3.19, "Voronoi_volume_A3": 17.0, "Bader_charge_e": 0.06}, "top_over_its_two_ends_eV": {"r²SCAN": [1.44, 1.13]}, "top_over_the_lowest_form_eV": {"r²SCAN": 1.64}}], "lowest_route_along_[1-100]": {"hops_in_a_repeat": 8, "repeat_A": {"[1-100]": 4.68, "[11-2-6]": 0.0}, "highest_hop": 2, "migration_barrier_eV": {"r²SCAN": 1.58, "PBEsol": 1.56, "RPBE": 1.43}}, "lowest_route_along_[11-2-6]": {"hops_in_a_repeat": 10, "repeat_A": {"[1-100]": 2.34, "[11-2-6]": 4.47}, "highest_hop": 4, "migration_barrier_eV": {"r²SCAN": 1.64, "PBEsol": 1.66, "RPBE": 1.5}}}, {"defect": "As as an interstitial, or on a site beside an interstitial Ru atom", "not_calculated": "The learned potential put this defect's forms, and any routes that it found, over 1 eV above another's."}], "result": {"in the perfect crystal": {"carried_in_r²SCAN_by": "As in place of Ru, with one Ru vacancy", "activation_energy_eV": {"r²SCAN": 4.18, "PBEsol": 4.48, "RPBE": 3.9}}, "along [1-100]": {"carried_in_r²SCAN_by": "As in place of Ru, with one Ru vacancy", "activation_energy_eV": {"r²SCAN": 3.06, "PBEsol": 3.26, "RPBE": 2.86}}, "along [11-2-6]": {"carried_in_r²SCAN_by": "As in place of Ru, with one Ru vacancy", "activation_energy_eV": {"r²SCAN": 3.12, "PBEsol": 3.37, "RPBE": 2.93}}, "segregation_energy_eV_negative_if_bound": {"r²SCAN": -0.89, "PBEsol": -0.9, "RPBE": -0.83}, "easiest_top_over_the_lowest_state_in_the_perfect_crystal_eV": {"r²SCAN": 2.17, "PBEsol": 2.36, "RPBE": 2.02}, "easiest_direction_less_the_perfect_crystal_eV": {"r²SCAN": -1.11, "PBEsol": -1.22, "RPBE": -1.04}, "agreement": "The methods agree on the sign. In r²SCAN, PBEsol and RPBE the activation energy is lower along the boundary. They span 0.18 eV, or 15% of the largest.", "with_the_segregation_energy_counted": {"about": "That difference plus the segregation energy is the change in the activation energy of the flux of As, while it's dilute and in equilibrium with the perfect crystal. A strongly bound one soon fills its sites, and then gains less.", "easiest_direction_less_the_perfect_crystal_eV": {"r²SCAN": -2.0, "PBEsol": -2.12, "RPBE": -1.87}, "agreement": "The methods agree on the sign. In r²SCAN, PBEsol and RPBE that flux has a lower activation energy along the boundary. They span 0.25 eV, or 12% of the largest."}, "log10_rates": {"about": "The common logarithm of (kT/h) exp(−E/kT), per second, with that activation energy as E. The prefactor is assumed, and entropies and correlation are left out, so it may be off by a few powers of ten.", "at_100_C": {"easiest direction": {"r²SCAN": -28.4, "PBEsol": -31.1, "RPBE": -25.7, "spread": 5.4}, "perfect crystal": {"r²SCAN": -43.6, "PBEsol": -47.6, "RPBE": -39.8, "spread": 7.8}}, "at_400_C": {"easiest direction": {"r²SCAN": -9.8, "PBEsol": -11.3, "RPBE": -8.3, "spread": 3.0}, "perfect crystal": {"r²SCAN": -18.1, "PBEsol": -20.4, "RPBE": -16.1, "spread": 4.3}}}}, "structures": {"of": "As in place of Ru, with one Ru vacancy, at the boundary, relaxed in r²SCAN", "cell_A": [[9.3673, 0.0, 0.0], [-4.6836, 8.9433, 0.0], [0.0, 0.0, 25.8807]], "boundary_at_z_A": 12.94, "symbols": "Ru Ru Ru Ru Ru Ru Ru Ru Ru Ru Ru Ru Ru Ru Ru Ru Ru Ru Ru Ru Ru Ru Ru Ru Ru Ru Ru Ru Ru Ru Ru Ru Ru Ru Ru Ru Ru Ru Ru Ru Ru Ru Ru Ru Ru Ru Ru Ru Ru Ru Ru Ru Ru Ru Ru Ru Ru Ru Ru Ru Ru Ru Ru Ru Ru Ru Ru Ru Ru Ru Ru Ru Ru Ru Ru Ru Ru Ru Ru Ru Ru Ru Ru Ru Ru Ru Ru Ru Ru Ru Ru Ru Ru Ru Ru Ru Ru Ru Ru Ru Ru Ru Ru Ru Ru Ru Ru Ru Ru Ru Ru Ru Ru Ru Ru Ru Ru Ru Ru Ru Ru Ru Ru Ru Ru Ru Ru Ru Ru Ru Ru Ru Ru Ru Ru Ru Ru Ru Ru Ru Ru Ru Ru Ru Ru Ru Ru Ru Ru Ru Ru Ru Ru Ru Ru Ru Ru Ru As", "lowest_form_A": [[2.34, 2.52, 0.0], [1.03, 0.38, 0.72], [0.16, 2.82, 1.34], [3.35, 0.81, 1.94], [1.33, 0.81, 23.94], [-0.16, 2.82, 24.54], [3.65, 0.38, 25.16], [0.0, 6.99, 0.0], [-1.31, 4.85, 0.72], [-2.18, 7.29, 1.34], [1.01, 5.28, 1.94], [-1.01, 5.28, 23.94], [-2.5, 7.29, 24.54], [1.31, 4.85, 25.16], [7.02, 2.52, 0.0], [5.72, 0.38, 0.72], [4.84, 2.82, 1.34], [8.03, 0.81, 1.94], [6.02, 0.81, 23.94], [4.53, 2.82, 24.54], [8.33, 0.38, 25.16], [4.68, 6.99, 0.0], [3.38, 4.85, 0.72], [2.5, 7.29, 1.34], [5.69, 5.28, 1.94], [3.68, 5.28, 23.94], [2.18, 7.29, 24.54], [5.99, 4.85, 25.16], [2.49, 3.23, 2.61], [0.96, 1.21, 3.26], [0.17, 3.66, 3.89], [3.29, 1.63, 4.55], [2.5, 4.07, 5.2], [0.94, 2.04, 5.84], [2.49, 0.02, 6.48], [3.27, 2.45, 7.12], [0.15, 0.42, 7.76], [0.91, 2.87, 8.43], [2.48, 0.83, 9.06], [-1.43, 3.29, 9.69], [0.11, 1.25, 10.35], [0.97, 3.67, 10.96], [2.45, 1.68, 11.61], [0.07, 1.96, 12.98], [2.22, 1.7, 14.22], [-0.92, 3.65, 14.91], [-0.12, 1.22, 15.55], [1.43, 3.25, 16.18], [2.2, 0.8, 16.81], [-0.92, 2.84, 17.47], [-0.15, 0.38, 18.12], [1.41, 2.43, 18.73], [2.19, -0.01, 19.4], [-0.94, 2.02, 20.04], [2.18, 4.05, 20.68], [1.39, 1.61, 21.34], [-0.17, 3.64, 21.99], [3.72, 1.2, 22.62], [2.19, 3.22, 23.27], [0.15, 7.7, 2.61], [-1.38, 5.68, 3.25], [-2.17, 8.13, 3.89], [0.95, 6.1, 4.54], [0.16, 8.54, 5.19], [-1.4, 6.52, 5.84], [0.15, 4.48, 6.48], [0.93, 6.92, 7.11], [-2.2, 4.9, 7.76], [-1.42, 7.33, 8.42], [0.14, 5.31, 9.06], [-3.76, 7.75, 9.7], [-2.26, 5.72, 10.37], [-1.38, 8.14, 11.02], [0.12, 6.15, 11.63], [-3.69, 8.56, 12.19], [-2.36, 6.47, 12.94], [-0.99, 8.56, 13.7], [-0.08, 6.09, 14.26], [-3.32, 8.11, 14.86], [-2.47, 5.69, 15.52], [-0.92, 7.7, 16.17], [-0.14, 5.26, 16.82], [-3.27, 7.3, 17.46], [-2.49, 4.86, 18.11], [-0.94, 6.89, 18.76], [-0.15, 4.46, 19.4], [-3.28, 6.49, 20.04], [-0.16, 8.52, 20.69], [-0.95, 6.08, 21.34], [-2.52, 8.12, 21.99], [1.38, 5.66, 22.63], [-0.15, 7.69, 23.27], [7.17, 3.23, 2.61], [5.64, 1.21, 3.26], [4.86, 3.66, 3.89], [7.97, 1.63, 4.55], [7.19, 4.07, 5.2], [5.62, 2.04, 5.84], [7.18, 0.02, 6.48], [7.95, 2.46, 7.14], [4.83, 0.42, 7.76], [5.6, 2.87, 8.41], [7.17, 0.84, 9.08], [3.27, 3.29, 9.73], [4.8, 1.24, 10.33], [5.49, 3.67, 10.97], [7.11, 1.75, 11.67], [3.24, 4.08, 12.36], [4.65, 1.94, 12.96], [6.14, 4.02, 13.54], [6.92, 1.61, 14.27], [3.79, 3.63, 14.92], [4.58, 1.21, 15.56], [6.11, 3.25, 16.13], [6.88, 0.79, 16.82], [3.77, 2.83, 17.48], [4.54, 0.38, 18.12], [6.09, 2.43, 18.76], [6.87, -0.02, 19.4], [3.74, 2.02, 20.04], [6.87, 4.05, 20.68], [6.08, 1.61, 21.33], [4.51, 3.64, 21.99], [8.41, 1.2, 22.62], [6.88, 3.22, 23.27], [4.83, 7.7, 2.61], [3.3, 5.68, 3.25], [2.52, 8.13, 3.89], [5.63, 6.1, 4.54], [4.84, 8.55, 5.2], [3.28, 6.52, 5.84], [4.83, 4.48, 6.48], [5.62, 6.92, 7.11], [2.48, 4.9, 7.77], [3.26, 7.33, 8.42], [4.82, 5.32, 9.05], [0.93, 7.76, 9.7], [2.45, 5.73, 10.37], [3.31, 8.15, 11.03], [4.78, 6.11, 11.62], [1.0, 8.6, 12.19], [2.3, 6.44, 12.99], [3.7, 8.53, 13.68], [4.57, 6.05, 14.24], [1.38, 8.1, 14.88], [2.21, 5.67, 15.49], [3.75, 7.7, 16.18], [4.55, 5.27, 16.83], [1.42, 7.29, 17.46], [2.2, 4.86, 18.12], [3.75, 6.89, 18.77], [4.54, 4.45, 19.41], [1.4, 6.49, 20.04], [4.52, 8.52, 20.68], [3.74, 6.09, 21.34], [2.17, 8.12, 21.99], [6.06, 5.67, 22.63], [4.54, 7.69, 23.27], [-1.08, 4.1, 12.36]], "top_of_the_easiest_route_A": [[2.34, 2.52, 0.0], [1.03, 0.38, 0.72], [0.16, 2.82, 1.34], [3.35, 0.81, 1.94], [1.33, 0.81, 23.94], [-0.16, 2.82, 24.54], [3.65, 0.38, 25.16], [0.0, 6.99, 0.0], [-1.31, 4.85, 0.72], [-2.18, 7.29, 1.34], [1.01, 5.28, 1.94], [-1.01, 5.28, 23.94], [-2.5, 7.29, 24.54], [1.31, 4.85, 25.16], [7.02, 2.52, 0.0], [5.72, 0.38, 0.72], [4.84, 2.82, 1.34], [8.03, 0.81, 1.94], [6.02, 0.81, 23.94], [4.53, 2.82, 24.54], [8.33, 0.38, 25.16], [4.68, 6.99, 0.0], [3.38, 4.85, 0.72], [2.5, 7.29, 1.34], [5.69, 5.28, 1.94], [3.68, 5.28, 23.94], [2.18, 7.29, 24.54], [5.99, 4.85, 25.16], [2.51, 3.22, 2.61], [0.98, 1.19, 3.25], [0.2, 3.64, 3.89], [3.33, 1.6, 4.54], [2.55, 4.05, 5.19], [1.0, 2.01, 5.84], [2.56, -0.03, 6.48], [3.35, 2.41, 7.11], [0.23, 0.38, 7.78], [1.02, 2.82, 8.41], [2.58, 0.77, 9.03], [-1.32, 3.21, 9.72], [0.19, 1.18, 10.31], [1.07, 3.58, 11.05], [-1.24, 3.97, 12.29], [1.19, 4.31, 13.57], [1.14, 1.78, 13.64], [-1.03, 3.7, 14.87], [-0.28, 1.27, 15.64], [1.32, 3.28, 16.09], [2.11, 0.86, 16.82], [-1.02, 2.9, 17.5], [-0.23, 0.44, 18.12], [1.33, 2.48, 18.76], [2.12, 0.03, 19.38], [-1.0, 2.06, 20.05], [2.13, 4.08, 20.68], [1.35, 1.64, 21.33], [-0.21, 3.67, 21.99], [3.7, 1.21, 22.63], [2.17, 3.23, 23.27], [0.16, 7.69, 2.61], [-1.36, 5.66, 3.25], [-2.14, 8.11, 3.89], [0.99, 6.08, 4.54], [0.21, 8.51, 5.2], [-1.34, 6.48, 5.84], [0.22, 4.45, 6.49], [1.0, 6.88, 7.12], [-2.11, 4.84, 7.76], [-1.33, 7.27, 8.41], [0.23, 5.25, 9.07], [-3.67, 7.68, 9.7], [-2.11, 5.63, 10.37], [-1.27, 8.05, 11.01], [0.21, 6.02, 11.67], [-3.58, 8.5, 12.22], [-2.24, 6.41, 12.88], [-1.22, 8.7, 13.68], [-0.23, 6.27, 14.33], [-3.41, 8.23, 14.87], [-2.52, 5.75, 15.52], [-1.02, 7.81, 16.21], [-0.22, 5.32, 16.81], [-3.35, 7.35, 17.46], [-2.57, 4.91, 18.12], [-1.0, 6.94, 18.77], [-0.21, 4.5, 19.41], [-3.34, 6.53, 20.04], [-0.21, 8.55, 20.69], [-0.99, 6.11, 21.34], [-2.55, 8.14, 21.99], [1.36, 5.68, 22.63], [-0.17, 7.71, 23.27], [7.19, 3.22, 2.61], [5.67, 1.19, 3.25], [4.89, 3.64, 3.89], [8.01, 1.6, 4.54], [7.24, 4.04, 5.2], [5.68, 2.01, 5.84], [7.24, -0.03, 6.48], [8.04, 2.41, 7.12], [4.91, 0.38, 7.77], [5.7, 2.82, 8.4], [7.25, 0.78, 9.07], [3.38, 3.26, 9.69], [4.99, 1.19, 10.33], [5.73, 3.63, 10.99], [7.26, 1.58, 11.68], [3.43, 4.12, 12.26], [4.68, 1.96, 12.87], [5.91, 4.16, 13.6], [6.75, 1.7, 14.29], [3.58, 3.64, 14.85], [4.48, 1.28, 15.54], [6.0, 3.33, 16.17], [6.76, 0.87, 16.81], [3.67, 2.87, 17.47], [4.46, 0.44, 18.14], [6.02, 2.47, 18.77], [6.81, 0.02, 19.41], [3.68, 2.06, 20.05], [6.82, 4.09, 20.69], [6.04, 1.64, 21.34], [4.48, 3.67, 21.99], [8.38, 1.21, 22.63], [6.86, 3.23, 23.27], [4.85, 7.69, 2.61], [3.32, 5.66, 3.25], [2.54, 8.11, 3.89], [5.67, 6.08, 4.54], [4.89, 8.52, 5.19], [3.34, 6.49, 5.84], [4.9, 4.45, 6.48], [5.69, 6.88, 7.12], [2.56, 4.85, 7.75], [3.35, 7.28, 8.41], [4.93, 5.26, 9.06], [1.02, 7.68, 9.72], [2.55, 5.66, 10.35], [3.37, 8.11, 10.99], [4.87, 6.08, 11.63], [1.01, 8.52, 12.27], [2.48, 6.52, 12.88], [3.67, 8.74, 13.62], [4.48, 6.18, 14.33], [1.34, 8.19, 14.89], [2.16, 5.75, 15.52], [3.64, 7.78, 16.2], [4.44, 5.3, 16.8], [1.33, 7.35, 17.47], [2.11, 4.9, 18.1], [3.68, 6.92, 18.76], [4.47, 4.5, 19.4], [1.34, 6.52, 20.04], [4.47, 8.55, 20.69], [3.7, 6.11, 21.34], [2.14, 8.14, 21.98], [6.04, 5.68, 22.63], [4.52, 7.71, 23.27], [2.56, 1.54, 11.51]]}, "run_times": ["search for forms and paths on the learned potential PET-MAD, 14 runs (95 to 160 atoms): 2 to 3,051 s each on 8 vCPUs (AMD EPYC, Intel Xeon).", "search for forms and paths on the learned potential PET-MAD, 2 runs (159 to 161 atoms): 2,652 to 6,268 s each on 16 vCPUs (Intel Xeon).", "force constants on the learned potential PET-MAD, from which DFT's optimiser starts, 12 runs (159 to 160 atoms): 53 to 152 s each on 8 vCPUs (AMD EPYC, Intel Xeon).", "r²SCAN relaxations of forms, paths and saddles in the DFT code, 13 runs (159 to 160 atoms): 16 to 168 s each on one H100.", "r²SCAN single point, with a search for lower electronic states, in the DFT code, 14 runs (159 to 160 atoms): 60 to 83 s each on one H100.", "PBEsol stresses of the perfect crystal, for its lattice, in the DFT code (2 atoms): 13 s on 16 vCPUs (AMD EPYC).", "PBEsol single point, with a search for lower electronic states, in the DFT code, 7 runs (159 to 160 atoms): 28 to 36 s each on one H100.", "RPBE stresses of the perfect crystal, for its lattice, in the DFT code (2 atoms): 13 s on 16 vCPUs (AMD EPYC).", "RPBE single point, with a search for lower electronic states, in the DFT code, 8 runs (159 to 160 atoms): 29 to 37 s each on one H100.", "PBEsol single point, with a search for lower electronic states, in the DFT code (160 atoms): 29 s on one H200.", "r²SCAN relaxations of forms, paths and saddles in the DFT code, 7 runs (95 to 96 atoms): 157 to 652 s each on 8 vCPUs (AMD EPYC 9755).", "r²SCAN single point, with a search for lower electronic states, in the DFT code, 5 runs (95 to 96 atoms): 676 to 1,375 s each on 8 vCPUs (AMD EPYC, AMD EPYC 9755).", "PBEsol single point, with a search for lower electronic states, in the DFT code, 4 runs (95 to 96 atoms): 238 to 555 s each on 8 vCPUs (AMD EPYC, AMD EPYC 9755).", "RPBE single point, with a search for lower electronic states, in the DFT code, 4 runs (95 to 96 atoms): 251 to 683 s each on 8 vCPUs (AMD EPYC, AMD EPYC 9755)."]}